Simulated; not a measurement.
{"formula": "CsPrSiTe4", "space_group": "P2_1/m", "property": "refractive index and optical absorption", "method": {"name": "r²SCAN+rVV10 by independent particles, moved to HSE06's gap, without excitons, local fields, phonons or spin–orbit coupling", "program": "our DFT code", "known_error": "We have no test with 4f electrons held in the core, and in our tests on 54 other crystals with direct gaps over 1.2 eV, it missed the refractive index measured below the gap by 3% on average."}, "notes": ["If p, d or f levels of Te form a band edge, spin–orbit coupling mixes them, which can brighten a weak or forbidden transition, though not one that parity forbids, and can shrink the spread between polarisations. The 4f electrons of Pr are held in the core, so every transition from or to them is missing, and the real crystal can absorb light below these onsets.", "The onsets share the error of HSE06's gap. In our tests on six semiconductors with 4f electrons in the core, HSE06's gap was narrower than the measured one, mostly an edge of absorption, by 0.35 eV on average and by up to 0.6.", "Coordinates of k are in the reciprocal axes of the conventional cell.", "The remaining notes are on the crystal's structure and ground state.", "Pr is calculated as trivalent, with its 4f electrons held in the core, so their moment and levels are left out. Its PAW file is pslibrary's, regenerated with an added f projector that was set by agreement with VASP.", "The gap in r²SCAN+rVV10 is typically 20 to 30% too narrow, by our tests.", "With spin–orbit coupling a gap in r²SCAN+rVV10 is usually too narrow, so it needn't be nearer the real one than the gap without.", "The ground state's values with spin–orbit coupling are our DFT code's without it, plus the changes that VASP finds in r²SCAN, since our DFT code can't add it with our PAW files that hold 4f electrons in the core."], "caution": "Some of these results are doubtful; see the notes after them.", "values": {"refractive_index_at_long_wavelengths": 2.6, "electronic_permittivity": 6.77, "refractive_index_at_589_nm": 2.96, "refractive_index_at_589_nm_by_polarisation": {"at 34° from c": 2.73, "at 14° from a": 3.05, "along b": 3.09}, "birefringence_at_long_wavelengths": 0.165, "birefringence_at_589_nm": 0.36, "abbe_number": null, "onset_of_direct_absorption_at_1_per_μm_eV": 2.19, "onset_above_band_gap_eV": 0.59, "onset_of_direct_absorption_at_10_per_μm_eV": 2.66, "direct_absorption_at_589_nm_per_μm": 0.7, "efficiency_of_an_ideal_solar_cell_0.5_μm_thick_by_direct_absorption_percent": 15.3}, "structure": {"cell": {"a": 7.182, "b": 7.59, "c": 10.286, "beta": 110.02}, "sites": [["Cs", "2e", 0.2454, 0.25, 0.0601], ["Pr", "2e", 0.2321, 0.25, 0.5519], ["Si", "2e", 0.7955, 0.25, 0.6766], ["Te", "2e", 0.5832, 0.25, 0.4267], ["Te", "2e", 0.6053, 0.25, 0.8383], ["Te", "4f", 0.0257, 0.5095, 0.7146]], "relaxed_in": "r²SCAN+rVV10", "starting_structure": "a calculated one from the Alexandria database"}, "ground_state": {"method": "r²SCAN+rVV10", "program": "our DFT code", "energy_above_hull_meV_per_atom": 0, "magnetic_order_without_4f_moments": "none"}, "notes_on_the_results": {"notes": ["Every transition is moved up by 0.37 eV, which makes the least direct gap 1.78 eV, as in HSE06. The band gap in HSE06 is 1.61 eV, and without phonons nothing is absorbed between the two.", "The transition across r²SCAN+rVV10's least direct gap, at a point near k = (0, 0, 0.33), is forbidden or nearly so: its Kane energy 2|p|²/m is under 0.01 eV. The first transition at that point whose mean Kane energy is 1 eV or more lies 0.90 eV higher.", "Direct absorption that is under 1 per μm, but can still matter in a thick piece, begins at the least direct gap of 1.78 eV.", "Some polarisation reaches 1 per μm at 2.06 eV, and at 2.40 eV all of them do, a spread of 0.34 eV. The first polarisation lies along b and the last at 42° from c, 90° apart.", "Up to 9 eV, the mean ε₂, smoothed by 0.1 eV, has a peak of 11 at 5.4 eV.", "Light of 589 nm lies above the direct gap, so the index there is the real part of a complex one, which we haven't tested and which can change fast with the wavelength. The mean index rises by 0.3825 from 656 to 486 nm, for an Abbe number of 5.1, which doesn't count, since the crystal absorbs at or near those wavelengths.", "Sunlight (AM1.5G) offers 25.2 mA/cm² above the band gap of 1.61 eV, of which a film 500 nm thick on a mirror, with no reflection at its front, absorbs 12.8 by direct transitions. With only the radiative loss of a perfect absorber with that gap, a film's efficiency would be 15.3%.", "Spin–orbit coupling, which is left out, narrows the least direct gap by an estimated 0.15 eV, and may move the onsets by as much. The absorption at 589 nm could then be much stronger.", "The remaining notes are on the crystal's structure and ground state.", "The ground state's band edges weren't searched for again with spin–orbit coupling, so its gap with that may be too wide."]}, "run_times": {"this_property": ["Our DFT code, HSE06 single point with band energies (14 atoms, 30 k-points, bands at 6 k-points): 4.3 min on 32 vCPUs (Intel Xeon).", "Our DFT code, r²SCAN+rVV10 single point with independent-particle optics (14 atoms, 36 k-points, 187 bands, k·p interpolation between the k-points): 2.1 min on 4 vCPUs (Intel Xeon).", "Our DFT code, r²SCAN+rVV10 single point with independent-particle optics (14 atoms, 36 k-points, 1 k-point for the optics, 35 empty bands): 61 s on 4 vCPUs (Intel Xeon).", "Together these used 2.5 vCPU-hours."]}}